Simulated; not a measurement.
{"formula": "GaN", "crystal": "GaN", "space_group": "P6_3mc", "property": "how much a point defect lowers the lattice thermal conductivity", "of": {"defect": "Cl between the atoms", "charge": 1, "unpaired_electrons": 0, "masses_amu": {"Cl": 35.4}, "1e20_per_cm3_as_percent_of_the_atoms": 0.11}, "series": ["Defects between the atoms in GaN, at a charge of +1, as scatterers of heat", "Cl between the atoms in GaN, at each charge, as a scatterer of heat", "Cl between the atoms in different crystals, at a charge of +1, as a scatterer of heat"], "method": {"programs": "VASP 6.6.1 for the forces, phono3py 4.13 for three-phonon scattering and the Boltzmann equation, FourPhonon 1.3 for four-phonon scattering, and our own scripts for the sum over the three lowest branches, isotope scattering (by Tamura's formula), relaxations, force constants and T-matrix", "steps": ["The defect's spin and starting structure were taken from a separate search of ours in VASP, among several structures. By that search's energies in r²SCAN, set against HSE06's band edges, this is its stable charge for Fermi levels from 1.49 to 2.63 eV above the valence-band top, in a gap of 3.21 eV.", "It was relaxed in r²SCAN in supercells of 72 and 192 sites, and from r²SCAN's structure in HSE06 and in PBEsol in 72, each at that method's own lattice constants, in a uniform background charge. Since one k-point can distort a defect in the small supercell, r²SCAN relaxed it there with 3 symmetric ones, and the force that one alone then leaves was taken out of the other two methods' relaxations. Its distances and stretching constants are given for the large supercell in r²SCAN, and for the small one in the other two.", "In each of those, force constants were calculated for the guest and its first neighbours, and for any far-moved or spin-bearing atoms and their neighbours, by moves of ±0.02 Å, with symmetry used for equivalent atoms. In r²SCAN's small supercell that was done for the nearest 19 atoms, out to about the second neighbours, and every method takes the outer ones' part from there. HSE06 and PBEsol take the change from the small supercell to the large one from r²SCAN. Further out, to about 9 Å, the change in the force constants comes from the defect's strain and the pure crystal's third-order constants.", "Each phonon's rate of scattering is the T-matrix's, which holds to all orders for one defect in an endless crystal (after Mingo and others, 2010). It's averaged over the defect's orientations, multiplied by the concentration, and added to the phonon's other rates. A rate that is given for a frequency is a weighted mean over the phonons within about 12% of it, each scaled to it as the fourth power (or within about 20% and as the square, for the pure crystal's). So near a sharp resonance it can be far from the rate at that very frequency. Mass and bonds interfere, so their separate parts don't add up to the whole. A resonance here is a frequency at which one scattering channel's phase shift rises through an odd multiple of π/2, where that channel scatters as strongly as it can. It may be sharp or very broad, and is counted only if the shift goes on by at least 0.1π before it falls back. The shifts are found with the crystal's spectrum smoothed over about 0.2% of its highest frequency, so a resonance that needs a sharper feature of that spectrum, such as a flat band's edge, isn't counted. In 200 tests on coarser grids of frequencies and wavevectors, 96% gave the same result within 3%. In the others the lowest resonance moved by up to 60%, or was found on only one grid.", "The pure crystal was relaxed in each method, at 0 K and with no thermal expansion. HSE06's was relaxed in r²SCAN with the hybrid's change in the forces and stress added, as found in a supercell of 72 atoms.", "Its harmonic force constants come from moving each atom by ±0.02 Å, in r²SCAN in a supercell of 192 atoms. HSE06's and PBEsol's are those, plus the method's own difference from r²SCAN in 72 atoms. Each supercell has one k-point, away from Γ, and a cutoff of 420 eV. The dipoles' long-range part has VASP's Born charges in PBEsol, and the electronic permittivity in r²SCAN from our DFT code. It's multiplied by 1.05 in HSE06 and 0.91 in PBEsol, as fitted to their distant force constants.", "Its third- and fourth-order constants were fitted to the forces in small, randomly shaken supercells, in r²SCAN and in PBEsol. HSE06 has no fit of its own. It takes r²SCAN's, with the third order multiplied by 0.99, the ratio of the two methods' cubic forces in one shaken supercell.", "The conductivity is the lattice's alone, with three-phonon, four-phonon and natural isotope scattering, and is a mean over directions unless one is named. Relaxation times were summed over a mesh of 10,935 wavevectors, except in the three lowest branches, which our own script summed over 6,000 distinct ones that crowd towards Γ. There the three- and four-phonon rates are interpolated, with the three-phonon ones near Γ calculated on meshes two and four times as fine. For longer waves than were calculated, both are taken to fall as the square of the frequency. What the full solution of the Boltzmann equation adds to the relaxation times' result was taken from a mesh of 2,025 wavevectors, and the tunnelling between branches was added."], "known_error": "This method missed our pass mark against measurements at 300 K. For 11 impurities that give few free carriers, r²SCAN's added thermal resistivity is typically off by a factor of 1.6, either way, where the mark was 1.5. The worst three are off by 2.5 to 3, and the conductivity itself typically by 22%. Of 21 pairs of their samples that differ clearly, 15 are in the right order. A twelfth impurity gave no result. No interstitial is in that check. It's much worse for dopants that give free carriers. For five in Si, 3C-SiC and GaN, the measured added resistivity is typically four times r²SCAN's, and can be far more, probably because the carriers' own scattering is left out. So these values aren't those of a crystal with that many free carriers. The change in the force constants is cut off beyond the nearest atoms, in every method alike. Against r²SCAN's own forces for a frozen sound wave, on ten dopants, that put the bonds' part of the scattering off by about 10% in the middle of the acoustic band, and by a typical factor of 1.5 (2.7 at worst) at the lowest frequencies tested, either way. Against published calculations of 12 defects, r²SCAN's added resistivity is within 40% for nine. For three shallow dopants it's about two to four times smaller than theirs, which we haven't explained."}, "results": {"r²SCAN": {"mean_conductivity_at_300_K_without_free_carriers_W_per_m_K": {"pure": 236, "1e17 per cm³": 234, "1e18 per cm³": 221, "1e19 per cm³": 166, "1e20 per cm³": 67.2, "1e21 per cm³": 18.1}, "defects_per_cm3_that_lower_it_by": {"a tenth": 1.8e+18, "half": 3e+19}, "with_1e20_defects_per_cm3": {"fall_at_300_K_percent": 72, "added_thermal_resistivity_at_300_K_m_K_per_kW": 11, "conductivity_at_300_K_with_part_of_the_scattering_W_per_m_K": {"the change of the bonds alone, as if the guest had no mass": 69.4}, "other_conductivities_W_per_m_K": {"across c, at 300 K": {"pure": 234, "with_defects": 68.0}, "along c, at 300 K": {"pure": 241, "with_defects": 65.6}, "at 200 K": {"pure": 388, "with_defects": 82.5}, "at 400 K": {"pure": 169, "with_defects": 57.7}, "at 600 K": {"pure": 106, "with_defects": 45.6}, "with boundaries that limit free paths to 20 nm, at 300 K": {"pure": 21.3, "with_defects": 15.0}, "with boundaries that limit free paths to 100 nm, at 300 K": {"pure": 61.5, "with_defects": 29.4}, "with boundaries that limit free paths to 1000 nm, at 300 K": {"pure": 147, "with_defects": 44.8}}, "below_which_half_of_the_heat_is_carried_by_relaxation_times_at_300_K": {"frequency_THz": {"pure": 3.5}, "free_path_nm": {"pure": 350}}, "mean_scattering_rates_of_phonons_at_300_K_per_ns": {"1 THz": {"by_the_defects": 1.8, "by_their_bonds_alone": 1.7, "in_the_pure_crystal": 1.3}, "1.5 THz": {"by_the_defects": 22, "in_the_pure_crystal": 2.2}, "2 THz": {"by_the_defects": 190, "by_their_bonds_alone": 160, "in_the_pure_crystal": 3.9}, "3 THz": {"by_the_defects": 53, "by_their_bonds_alone": 47, "in_the_pure_crystal": 12}, "4 THz": {"by_the_defects": 83, "by_their_bonds_alone": 72, "in_the_pure_crystal": 30}, "6 THz": {"by_the_defects": 87, "by_their_bonds_alone": 82, "in_the_pure_crystal": 27}}}, "lowest_resonance": {"frequency_THz": 2.1}, "the_guest's_neighbours": [{"to": "1 N", "distance_Å": 1.68, "stretching_constant_eV_per_Å2": 20.5}, {"to": "1 Ga", "distance_Å": 2.19, "stretching_constant_eV_per_Å2": 10.6}, {"to": "1 Ga", "distance_Å": 2.33, "stretching_constant_eV_per_Å2": 6.3}, {"to": "1 N", "distance_Å": 2.37, "stretching_constant_eV_per_Å2": 4.0}], "principal_stiffnesses_against_moving_that_atom_alone_eV_per_Å2": {"Cl": [3.9, 15.4, 36.2]}}, "HSE06": {"mean_conductivity_at_300_K_without_free_carriers_W_per_m_K": {"pure": 234, "1e17 per cm³": 231, "1e18 per cm³": 214, "1e19 per cm³": 159, "1e20 per cm³": 60.6, "1e21 per cm³": 13.3}, "defects_per_cm3_that_lower_it_by": {"a tenth": 1.2e+18, "half": 2.7e+19}, "with_1e20_defects_per_cm3": {"fall_at_300_K_percent": 74, "added_thermal_resistivity_at_300_K_m_K_per_kW": 12, "conductivity_at_300_K_with_part_of_the_scattering_W_per_m_K": {"the change of the bonds alone, as if the guest had no mass": 63.2}, "other_conductivities_W_per_m_K": {"across c, at 300 K": {"pure": 235, "with_defects": 61.5}, "along c, at 300 K": {"pure": 234, "with_defects": 58.6}, "at 200 K": {"pure": 390, "with_defects": 70.0}, "at 400 K": {"pure": 167, "with_defects": 53.3}, "at 600 K": {"pure": 104, "with_defects": 43.0}, "with boundaries that limit free paths to 20 nm, at 300 K": {"pure": 21.5, "with_defects": 15.2}, "with boundaries that limit free paths to 100 nm, at 300 K": {"pure": 60.9, "with_defects": 30.0}, "with boundaries that limit free paths to 1000 nm, at 300 K": {"pure": 144, "with_defects": 45.2}}, "below_which_half_of_the_heat_is_carried_by_relaxation_times_at_300_K": {"frequency_THz": {"pure": 3.4}, "free_path_nm": {"pure": 370}}, "mean_scattering_rates_of_phonons_at_300_K_per_ns": {"1 THz": {"in_the_pure_crystal": 1.2}, "1.5 THz": {"in_the_pure_crystal": 2.1}, "2 THz": {"by_the_defects": 58, "by_their_bonds_alone": 73, "in_the_pure_crystal": 3.9}, "3 THz": {"by_the_defects": 38, "by_their_bonds_alone": 25, "in_the_pure_crystal": 12}, "4 THz": {"by_the_defects": 78, "by_their_bonds_alone": 68, "in_the_pure_crystal": 30}, "6 THz": {"by_the_defects": 89, "by_their_bonds_alone": 84, "in_the_pure_crystal": 29}}}, "lowest_resonance": {"frequency_THz": 1.4}, "the_guest's_neighbours": [{"to": "1 N", "distance_Å": 1.66, "stretching_constant_eV_per_Å2": 23.9}, {"to": "1 Ga", "distance_Å": 2.19, "stretching_constant_eV_per_Å2": 10.8}, {"to": "1 Ga", "distance_Å": 2.32, "stretching_constant_eV_per_Å2": 6.6}, {"to": "1 N", "distance_Å": 2.35, "stretching_constant_eV_per_Å2": 4.0}], "principal_stiffnesses_against_moving_that_atom_alone_eV_per_Å2": {"Cl": [4.0, 16.7, 39.7]}}, "PBEsol": {"mean_conductivity_at_300_K_without_free_carriers_W_per_m_K": {"pure": 221, "1e17 per cm³": 219, "1e18 per cm³": 210, "1e19 per cm³": 162, "1e20 per cm³": 69.4, "1e21 per cm³": 20.2}, "defects_per_cm3_that_lower_it_by": {"a tenth": 2.3e+18, "half": 3.6e+19}, "with_1e20_defects_per_cm3": {"fall_at_300_K_percent": 69, "added_thermal_resistivity_at_300_K_m_K_per_kW": 9.9, "conductivity_at_300_K_with_part_of_the_scattering_W_per_m_K": {"the change of the bonds alone, as if the guest had no mass": 71.2}, "other_conductivities_W_per_m_K": {"across c, at 300 K": {"pure": 220, "with_defects": 70.1}, "along c, at 300 K": {"pure": 223, "with_defects": 67.9}, "at 200 K": {"pure": 367, "with_defects": 88.3}, "at 400 K": {"pure": 157, "with_defects": 58.5}, "at 600 K": {"pure": 97.0, "with_defects": 45.2}, "with boundaries that limit free paths to 20 nm, at 300 K": {"pure": 20.6, "with_defects": 14.6}, "with boundaries that limit free paths to 100 nm, at 300 K": {"pure": 58.6, "with_defects": 28.6}, "with boundaries that limit free paths to 1000 nm, at 300 K": {"pure": 138, "with_defects": 44.3}}, "below_which_half_of_the_heat_is_carried_by_relaxation_times_at_300_K": {"frequency_THz": {"pure": 3.4}, "free_path_nm": {"pure": 350}}, "mean_scattering_rates_of_phonons_at_300_K_per_ns": {"1 THz": {"by_the_defects": 1.1, "by_their_bonds_alone": 1.1, "in_the_pure_crystal": 1.3}, "1.5 THz": {"by_the_defects": 12, "by_their_bonds_alone": 10, "in_the_pure_crystal": 2.4}, "2 THz": {"by_the_defects": 120, "by_their_bonds_alone": 88, "in_the_pure_crystal": 4.1}, "3 THz": {"by_the_defects": 69, "by_their_bonds_alone": 49, "in_the_pure_crystal": 13}, "4 THz": {"by_the_defects": 86, "by_their_bonds_alone": 84, "in_the_pure_crystal": 33}, "6 THz": {"by_the_defects": 84, "by_their_bonds_alone": 80, "in_the_pure_crystal": 29}}}, "lowest_resonance": {"frequency_THz": 2.2}, "the_guest's_neighbours": [{"to": "1 N", "distance_Å": 1.7, "stretching_constant_eV_per_Å2": 18.8}, {"to": "1 Ga", "distance_Å": 2.18, "stretching_constant_eV_per_Å2": 10.7}, {"to": "1 N", "distance_Å": 2.32, "stretching_constant_eV_per_Å2": 3.8}, {"to": "1 Ga", "distance_Å": 2.33, "stretching_constant_eV_per_Å2": 6.5}], "principal_stiffnesses_against_moving_that_atom_alone_eV_per_Å2": {"Cl": [3.7, 15.5, 34.8]}}}, "structure": {"host": {"cell_in_Å": {"r²SCAN": {"a": 3.189, "c": 5.193}, "HSE06": {"a": 3.184, "c": 5.18}, "PBEsol": {"a": 3.181, "c": 5.182}}, "sites_in_r²SCAN": [["Ga", "2b", 0.3333, 0.6667, 0.0], ["N", "2b", 0.3333, 0.6667, 0.3768]], "starting_structure": "a calculated one from the Materials Project"}, "the_guest's_place_in_r²SCAN_as_fractions_of_the_cell": [0.126, 0.563, 0.211], "nearby_atoms_in_r²SCAN_in_Å_from_the_guest_with_x_along_a_and_y_in_the_plane_of_a_and_b": [["Cl", 0.0, 0.0, 0.0], ["N", 0.59, 0.34, 1.54], ["Ga", 0.57, 0.33, -2.09], ["Ga", -1.34, -0.77, 1.75], ["N", -1.17, -0.68, -1.94], ["Ga", 2.22, -0.68, 1.66], ["Ga", 0.52, 2.26, 1.66], ["N", -2.73, 0.26, 0.88], ["N", -1.14, -2.5, 0.88], ["Ga", -2.69, 0.27, -1.11], ["Ga", -1.11, -2.47, -1.11], ["N", 2.19, -0.67, -1.91], ["N", 0.52, 2.23, -1.91], ["N", -1.08, 3.02, 0.86], ["N", 2.08, -2.45, 0.86], ["Ga", -1.08, 3.03, -1.11], ["Ga", 2.08, -2.45, -1.11]]}, "notes": {"on all the methods": ["These values are for this defect alone, spread at random, with no clusters or precipitates. The higher concentrations may be far more than the crystal can dissolve.", "A charged defect comes with free carriers or with other defects that balance its charge, and their own scattering is left out, as is any heat that carriers conduct. For a shallow dopant, the free carriers can scatter more than the dopant does.", "The charge's pull on the ions is included only within the supercell. In 16 tests in r²SCAN, carrying it on to 11 Å by Coulomb's law typically raised the added resistivity by about 10% (from −4 to +21%), so it's probably a little low here, unless other charges screen that pull. The rates at the lowest frequencies typically rose by half, and at most nearly threefold, while some others fell. In 56 more tests it moved the lowest resonance by over 10% in about a tenth, and at most by a factor of two.", "Spin–orbit coupling is left out.", "In r²SCAN, the added resistivity at 1e20 per cm³ changes by 1.6% without the finest mesh of wavevectors, by relaxation times, and by 0.2% if the second neighbours' own force constants come from the strain alone.", "The pure crystal's own force constants and scattering rates were calculated once beforehand, in 599 core-hours, which the runs below leave out.", "VASP prints its BRMIX warning once in a charged cell's first, rough run, since that starts from neutral atoms' density. That one is harmless."], "on HSE06": ["One distortion of the atoms around the defect is nearly unstable, with 3.5% of its stiffness in the pure crystal. Small errors in the force constants then matter much, so these values are rough."]}, "run_times": ["r²SCAN relaxation in VASP, 3 runs (73 to 193 atoms): 1,114 to 1,530 s each on 32 vCPUs (Intel Xeon).", "r²SCAN relaxation in VASP (73 atoms): 347 s on 16 vCPUs (Intel Xeon).", "r²SCAN force constants in VASP, 4 runs (73 atoms): 856 to 4,066 s each on 16 vCPUs (AMD EPYC, Intel Xeon).", "the change in the force constants, and the supercell's stability, 4 runs: 1 to 3 s each on 4 vCPUs (AMD EPYC, Intel Xeon).", "r²SCAN force constants in VASP, 10 runs (193 atoms): 2,200 to 7,550 s each on 32 vCPUs (AMD EPYC, Intel Xeon).", "the T-matrix, and the Boltzmann equation in phono3py, 3 runs: 161 to 288 s each on 16 vCPUs (AMD EPYC, Intel Xeon).", "the scattering's phase shifts, for any resonances, 3 runs: 53 to 73 s each on 16 vCPUs (AMD EPYC, Intel Xeon).", "HSE06 relaxation in VASP (73 atoms): 1,358 s on 32 vCPUs (AMD EPYC).", "HSE06 force constants in VASP, 10 runs (73 atoms): 1,463 to 3,347 s each on 32 vCPUs (AMD EPYC, Intel Xeon).", "PBEsol relaxation in VASP (73 atoms): 283 s on 16 vCPUs (Intel Xeon).", "PBEsol force constants in VASP (73 atoms): 3,426 s on 16 vCPUs (Intel Xeon)."]}